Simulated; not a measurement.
{"formula": "YFeIrO6", "space_group": "P-31c", "property": "effective masses", "method": {"name": "r²SCAN+U without spin–orbit coupling or phonons, as the bare bands' conductivity masses, averaged over each edge's carriers at 300 K", "program": "The DFT code and BoltzTraP2 26.3.1"}, "notes": ["A carrier's mass is the harmonic mean over directions.", "The distance to the next band is the least at one k-point, among the states within 0.1 eV of the edge.", "A density-of-states mass is that of one band with both spins which would hold as many carriers.", "Spin–orbit coupling on its heavy atoms can change the masses markedly.", "The moments are held in their order, which a real crystal may have lost at 300 K. Another order, even of nearly the same energy, can halve or double a heavy mass.", "These masses can depend strongly on the U, and with the same U two codes differed by a quarter in one of our tests. Real carriers in such a crystal may hop as small polarons, which are left out.", "Coordinates of k are in the reciprocal axes of the conventional cell.", "The remaining notes are on the crystal's structure and ground state.", "The magnetic orders were compared without spin–orbit coupling, which is strong on Ir, and can change which is lowest.", "r²SCAN+U can choose the wrong magnetic order, or give one to a crystal that really has none."], "caution": "Some of these results are doubtful; see the notes after them.", "structure": {"cell": {"a": 5.292, "c": 8.571}, "sites": [["Y", "2c", "1/3", "2/3", 0.25], ["Fe", "2b", 0, 0, 0], ["Ir", "2d", "2/3", "1/3", 0.25], ["O", "12i", 0.0434, 0.353, 0.6228]], "relaxed_in": "r²SCAN+U (U = 2.5 eV on Fe)", "starting_structure": "a calculated one from the Alexandria database"}, "values": {"electron_mass_mₑ": 1.0, "electron_masses_by_direction_mₑ": {"in the ab plane": 1.3, "along c": 0.76}, "electron_density_of_states_mass_mₑ": 1.4, "effective_density_of_conduction_states_at_300_K_per_cm3": 4e+19, "conduction_bottom_at": "M", "distance_to_the_next_conduction_band_of_its_spin_eV": 0.23, "distance_to_the_conduction_bottom_of_the_other_spin_eV": 1.23, "hole_mass_mₑ": 3.1, "hole_masses_by_direction_mₑ": {"in the ab plane": 3.1, "along c": 3.2}, "hole_density_of_states_mass_mₑ": 5.8, "effective_density_of_valence_states_at_300_K_per_cm3": 3.5e+20, "valence_top_at": "near k = (0.47, −0.22, 0.33)", "distance_to_the_next_valence_band_of_its_spin_eV": 0.0, "distance_to_the_valence_top_of_the_other_spin_eV": 0.51}, "ground_state": {"method": "r²SCAN+U", "program": "dft", "energy_above_hull_meV_per_atom": 168, "magnetic_order": "ferrimagnetic"}, "notes_on_the_results": {"notes": ["The gap of these bands, 0.21 eV, is well under HSE06's, 1.28, but HSE06 can overstate the gaps of such compounds, so either may be the nearer.", "The real crystal may be a metal, without these band edges.", "The remaining notes are on the crystal's structure and ground state.", "The crystal has moments on Ir, which has no U, and in our tests on such compounds so narrow a gap in r²SCAN+U was typically a seventh of HSE06's."], "on_the_method": {"known_error": "We have no test on magnets or on bands as narrow as its holes', whose masses depend strongly on the functional and the U, and whose real carriers often hop as small polarons."}}, "run_times": {"this_property": ["r²SCAN+U single point with band energies, 6 runs (18 atoms, 192 k-points, spin-polarised): from 14 s (bands at 1 k-point) to 60 s (bands at 320 k-points) on 16 vCPUs (AMD EPYC), summing to 3.4 min.", "BoltzTraP2, band interpolation and Boltzmann transport (18 atoms, 8 bands, 436 irreducible k-points): 7 s on 4 vCPUs (Intel Xeon).", "Together these used 55 vCPU-minutes."]}}